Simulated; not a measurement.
{"formula": "GaO(OH)", "space_group": "Pmn2_1", "property": "band gap", "method": {"name": "HSE06, without phonons or spin–orbit coupling, but for the values that name the coupling", "program": "dft"}, "notes": ["The remaining notes are on the crystal's structure and ground state.", "A real form can lie above another if it is made at high pressure or temperature. DFT can also misrank two forms, as r²SCAN puts rutile above anatase, and hcp Co above bcc."], "structure": {"cell": {"a": 2.958, "b": 4.346, "c": 4.905}, "sites": [["Ga", "2a", 0, 0.2216, 0], ["O", "2a", 0, 0.0068, 0.3473], ["O", "2a", 0, 0.4983, 0.642], ["H", "2a", 0, 0.3117, 0.5184]], "relaxed_in": "r²SCAN", "starting_structure": "a calculated one from the Materials Project"}, "values": {"band_gap_eV": 5.21, "gap_type": "direct", "valence_top_at": "Γ", "conduction_bottom_at": "Γ", "least_direct_gap_eV": 5.21, "band_gap_with_spin_orbit_eV": 5.2}, "measured": ["Measured on GaHO2 (Pnma): band gap 5.27 eV (film).", "Measured on GaHO2 (Pnma): band gap 4.9 eV (nanostructure, UV-vis absorption).", "Measured on GaO(OH) (α, orthorhombic, Pnma): optical gap 5.27 eV (direct allowed, sol-gel film on quartz annealed at 300 C, UV-VIS absorption)."], "ground_state": {"method": "r²SCAN", "program": "dft", "energy_above_hull_meV_per_atom": 14, "band_gap_eV": 4.09, "magnetic_order": "none"}, "notes_on_the_results": {"notes": ["The gap with spin–orbit coupling is HSE06's, less the 0.01 eV that the coupling takes from the gap in r²SCAN on this structure.", "The remaining notes are on the crystal's structure and ground state.", "The crystal lies 14 meV per atom above another structure of this formula, a measured one (COD 2106422) in space group Pnma."], "on_the_method": {"known_error": "In our tests on crystals other than halides to which it gave 4 to 6 eV, HSE06 missed 14 measured band gaps by 0.4 eV on average, nearly always too narrow, and 28 edges of absorption by as much, either way."}}, "run_times": {"this_property": ["HSE06 single point with band energies (8 atoms, 108 k-points, bands at 7 k-points): 11 s on 16 vCPUs (AMD EPYC).", "r²SCAN+SOC single point with band energies (8 atoms, 144 k-points, with a search for the band edges over many further k-points): 11 s on 16 vCPUs (AMD EPYC).", "Together these used 5.9 vCPU-minutes.", "Of these, the runs added for a study of the band edges with spin–orbit coupling (methods run: r²SCAN+SOC) used 2.9 vCPU-minutes.", "A calculation may also rest on runs that weren't added for it."]}}